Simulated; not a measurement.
{"formula": "SrIrO3", "space_group": "C2/c", "property": "band gap", "method": {"name": "HSE06, without phonons or spin–orbit coupling, but for the values that name the coupling", "program": "dft", "known_error": "In our tests HSE06 closed several narrow gaps, of up to 0.3 eV, and an optical one of 0.75 eV. A zero can also be false where the real crystal has a lower symmetry."}, "notes": ["The calculation keeps the crystal's symmetry, so it could miss a gap that needs orbitals or charges to order, or atoms to pair.", "The remaining notes are on the crystal's structure and ground state.", "A crystal with this formula and space group has been made, but this one began from another, predicted structure, and needn't have the same arrangement of atoms."], "structure": {"cell": {"a": 5.728, "b": 9.398, "c": 5.135, "beta": 102.54}, "sites": [["Sr", "4e", 0, 0.3334, 0.25], ["Ir", "4a", 0, 0, 0], ["O", "4e", 0, 0.8354, 0.25], ["O", "8f", 0.2479, 0.078, 0.3118]], "relaxed_in": "r²SCAN", "starting_structure": "a calculated one from the Alexandria database"}, "values": {"band_gap_eV": 0.0, "band_gap_with_spin_orbit_eV": 0.0}, "measured": ["Measured on SrIrO3 (Pnma): band gap 0 eV (a metal, no gap)."], "ground_state": {"method": "r²SCAN", "program": "dft", "energy_above_hull_meV_per_atom": 79, "band_gap_eV": 0.0, "band_gap_with_spin_orbit_eV": 0.0, "magnetic_order": "none"}, "notes_on_the_results": {"notes": ["When HSE06 is made self-consistent with spin–orbit coupling, there is still no gap.", "The remaining notes are on the crystal's structure and ground state.", "The crystal lies 79 meV per atom above another structure of this formula, one built by analogy with a form of CaIrO₃, in space group Cmcm."]}, "run_times": {"this_property": ["HSE06 single point with band energies (10 atoms, 126 k-points, bands at 7 k-points): 24 s on 16 vCPUs (AMD EPYC).", "HSE06 single point (10 atoms, 126 k-points): 20 s on 16 vCPUs (AMD EPYC).", "r²SCAN+SOC single point with band energies (10 atoms, 252 k-points, with a search for the band edges over many further k-points): 15 s on 16 vCPUs (AMD EPYC).", "HSE06+SOC single point with band energies (10 atoms, 126 k-points, bands at 2 k-points): 2.4 min on 16 vCPUs (AMD EPYC).", "Together these used 54 vCPU-minutes."]}}